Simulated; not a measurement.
{"formula": "NaTl2IrF6", "space_group": "Fm-3m", "property": "spin–orbit splittings at the band edges", "method": {"name": "r²SCAN with spin–orbit coupling", "program": "dft", "known_error": "In our tests on 11 semiconductors with no atom heavier than tellurium, r²SCAN's split-off energies were typically 5% under the measured ones (in Carrier and Wei, arXiv:cond-mat/0403409), while its gaps are usually too narrow, and its spin splittings have had only one test against measurement (Sakano et al., arXiv:1205.3005)."}, "notes": ["The bands, and so the gap, were made self-consistent with spin–orbit coupling, with no atom moved.", "The crystal has an inversion, which with time reversal keeps every level twofold, so no band's spins are split.", "The remaining notes are on the crystal's structure and ground state.", "In our tests on compounds of Rh, Ir, Pd, Pt or Au with oxygen or a halogen, the gap in r²SCAN was typically 30 to 50% narrower than HSE06's, which may itself be too wide.", "With spin–orbit coupling a gap in r²SCAN is usually too narrow, so it needn't be nearer the real one than the gap without."], "structure": {"cell": {"a": 8.518}, "sites": [["Na", "4a", 0, 0, 0], ["Tl", "8c", 0.25, 0.25, 0.25], ["Ir", "4b", 0.5, 0.5, 0.5], ["F", "24e", 0.2632, 0, 0]], "relaxed_in": "r²SCAN", "starting_structure": "a calculated one from the Alexandria database"}, "values": {"r²SCAN_gap_without_the_coupling_eV": 2.28, "r²SCAN_gap_with_the_coupling_eV": 1.77, "valence_top_at": "X", "conduction_bottom_at": "X", "valence_split_off_energy_eV": 0.73, "valence_spin_splitting_meV": 0, "valence_spin_splitting_coefficient_α_eV_Å": 0, "conduction_spin_splitting_meV": 0, "conduction_spin_splitting_coefficient_α_eV_Å": 0}, "ground_state": {"method": "r²SCAN", "program": "dft", "energy_above_hull_meV_per_atom": 0, "magnetic_order": "none"}, "notes_on_the_results": {"notes": ["Without the coupling, the valence edge at W has three levels within 55 meV. With it, the second pair of levels there lies 726 meV lower than the first, and the third 746 meV lower. That fits one threefold level which the crystal field has split, with a split-off energy of 734 meV, though the levels' orbitals weren't examined. The coupling has the reverse of its sign in p orbitals, so papers often give this energy a minus sign.", "Without the coupling, the conduction edge isn't a threefold level that lies clear of the other bands, so it gets no split-off energy."]}, "run_times": {"this_property": ["r²SCAN+SOC single point with band energies (10 atoms, 4×4×4 k-mesh, with a search for the band edges over many further k-points): 7 s on 16 vCPUs (Intel Xeon)."]}}